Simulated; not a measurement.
{"formula": "YPd4Zn3", "space_group": "R-3m", "property": "plasma frequency and Fermi velocity", "method": {"name": "r²SCAN", "program": "The DFT code and BoltzTraP2 26.3.1", "known_error": "In our tests on 28 metals, its plasma frequencies missed the measured ones by 13% in the median and were mostly too high, most of all in the magnets Fe and FeSn, at 1.7 and 2.6 times the measured."}, "notes": ["BoltzTraP2 interpolated the bands from 1248 irreducible k-points. The sums over the Fermi surface are at 300 K, without spin–orbit coupling. The plasma frequency is Drude's, unscreened. All electrons are taken to have one mean free path λ, which isn't calculated. Correlations that make electrons heavier are left out."], "structure": {"cell": {"a": 4.373, "c": 23.191}, "sites": [["Y", "3a", 0, 0, 0], ["Pd", "6c", 0, 0, 0.1287], ["Pd", "6c", 0, 0, 0.3935], ["Zn", "3b", 0, 0, 0.5], ["Zn", "6c", 0, 0, 0.2444]], "relaxed_in": "r²SCAN", "starting_structure": "a calculated one from the Alexandria database"}, "values": {"plasma_frequency_eV": 5.67, "rms_fermi_velocity_1e5_m_per_s": 6.93, "resistivity_times_mean_free_path_1e-16_ohm_m2": 11.1, "lowest_plasma_frequency_eV": 4.34, "highest_plasma_frequency_eV": 6.24, "resistivity_times_mean_free_path_along_best_axis_1e-16_ohm_m2": 9.37, "resistivity_times_mean_free_path_along_worst_axis_1e-16_ohm_m2": 17.4}, "ground_state": {"method": "r²SCAN", "program": "dft", "energy_above_hull_meV_per_atom": 62, "magnetic_order": "none"}, "notes_on_the_results": {"notes": ["The plasma frequency is 6.24 eV in the ab plane and 4.34 along c, with a root mean square of 5.67. On their own k-mesh, these sums have 0.41 states per eV and atom at the Fermi level.", "The resistivity times λ is 9.37 × 10⁻¹⁶ Ω m² in the ab plane and 17.4 along c, with a harmonic mean of 11.1."]}, "run_times": {"this_property": ["r²SCAN single point with band energies, 2 runs (8 atoms, 392 k-points): 15 s (bands at 66 k-points) and 23 s (bands at 169 k-points) on 4 vCPUs (AMD EPYC).", "r²SCAN single point with band energies, 5 runs (8 atoms, 392 k-points): from 11 s (bands at 438 k-points) to 19 s (bands at 1,248 k-points) on 16 vCPUs (AMD EPYC), summing to 69 s.", "BoltzTraP2, band interpolation and Boltzmann transport, 4 runs (8 atoms): from 10 s (5 bands, 169 irreducible k-points) to 23 s (5 bands, 1,248 irreducible k-points) on 4 vCPUs (AMD EPYC), summing to 55 s.", "Together these used 25 vCPU-minutes."]}}